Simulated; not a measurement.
{"formula": "MgIn2SnAs4", "space_group": "I-42m", "property": "point defect", "of": {"defect": "As vacancy"}, "method": {"name": "DD-RSH-CAM supercell at one k-point, with the atoms held where r²SCAN+rVV10 left them after a search in PBEsol, and corrected for its size", "program": "VASP 6.6.1, with our DFT code for the band gap and the permittivities, our DFT code for the step to the valence-band top, and pydefect 0.10.1 for the correction", "known_error": "Seven anion vacancies' levels were 0.2 eV from measured ones on average. Any check of this hybrid's levels against measurement, here or in the notes, used r²SCAN's step from the supercell's highest filled level to the valence-band top. None was repeated with the hybrid's own step, which is used here. That step is calculated in our DFT code, and is taken to be the same in VASP."}, "notes": ["Charges from +3 to −3 were calculated, in a supercell of 48 atoms whose images lie 11.3 Å apart. There, at one mean-value k-point, away from Γ, VASP relaxed 20 defect structures with PBEsol, and then, with r²SCAN+rVV10, the best at each charge that the defect held. A relaxation stops, often at its first step in the second functional, once it is predicted to gain under 4 meV more in the first or 8 meV in the second, and that gain is counted. One that runs out of steps may have up to 50 meV left. The size correction (after Kumagai and Oba) uses a static permittivity of 13.5 to 13.7 by axis."], "caution": "The crystal's structure or ground state is in some doubt; see the notes after the results.", "structure": {"cell": {"a": 6.075, "c": 12.02}, "sites": [["Mg", "2a", 0, 0, 0], ["In", "4d", 0, 0.5, 0.25], ["Sn", "2b", 0, 0, 0.5], ["As", "8i", 0.2493, 0.2493, 0.1229]], "relaxed_in": "r²SCAN+rVV10", "starting_structure": "a calculated one, made by putting other elements into a structure from the Materials Project or the Crystallography Open Database and relaxing it with the learned potential PET-OMat"}, "values": {"host_band_gap_eV": 1.04, "stable_charges": [1, -1], "further_charges_may_be_stable": true, "transition_levels": [{"charges": "+1/-1", "above_valence_band_eV": 0.91, "below_conduction_band_eV": 0.13}]}, "ground_state": {"method": "r²SCAN+rVV10", "program": "our DFT code", "energy_above_hull_meV_per_atom": 0, "magnetic_order": "none"}, "notes_on_the_results": {"notes": ["VASP then ran DD-RSH-CAM on five of the defect's structures and on the perfect cell, with the atoms held. Those are the states that were stable in r²SCAN or might become so, and the hybrid hasn't tested any other charge. The valence-band top is the perfect cell's highest level, moved by DD-RSH-CAM's own step from its k-point to the true top, and the gap of 1.0 eV is DD-RSH-CAM's by our DFT code. These values leave out spin–orbit coupling, which narrows the ground state's gap by 0.10 eV. The step from the perfect cell's highest filled level to the valence-band top is 0.18 eV, by two DD-RSH-CAM runs in our DFT code on r²SCAN+rVV10's structures: the perfect supercell at its one k-point, and the crystal's own cell on a k-mesh. Having only one k-point shifts that level, usually downwards through the exact exchange, and counting the step from it cancels that error. DD-RSH-CAM's share of exact exchange falls from 100% at short range to 9% at long range, which is the inverse of the crystal's electronic permittivity, and is half way between at 0.4 Å.", "As the Fermi level rises through the gap, the defect's charge goes from +1 to −1. (+1/−1) lies 0.91 eV above the valence-band top and 0.13 eV below the conduction-band bottom. It takes more than one electron at once, but there the charge 0 lies 0.07 eV higher, so near that a negative U isn't shown.", "Counting from the valence-band top, the study from r²SCAN+rVV10's energies, in HSE06's gap of 0.9 eV, has (+1/−1) at 0.73 eV. That puts (+1/−1) 0.18 eV below HSE06's conduction-band bottom.", "At a charge of +1, its nearest Mg (at first 2.60 Å away) moves about 0.15 Å outwards, its nearest Sn (at first 2.61 Å away) moves about 0.55 Å inwards, and its 2 nearest In (at first 2.64 Å away) move about 0.25 Å outwards. At a charge of −1, its nearest Mg (at first 2.60 Å away) moves about 0.35 Å inwards, its nearest Sn (at first 2.61 Å away) moves about 0.35 Å inwards, and its 2 nearest In (at first 2.64 Å away) move about 0.35 Å inwards.", "The remaining notes are on the crystal's structure and ground state.", "At its size, the gap in r²SCAN+rVV10 is typically 20 to 40% too narrow, by our tests, and can be under half the real one."]}, "run_times": {"this_property": ["Our DFT code, r²SCAN DFPT permittivity and Born charges with their ground state (8 atoms, 200 k-points, further k-points of its own for the field's response): 39 s on 16 vCPUs (AMD EPYC).", "Our DFT code, RPA@r²SCAN dielectric matrix at one q-point with its ground state (8 atoms, 4 k-points, 925 empty bands, 150 eV screening cutoff): 19 s on 16 vCPUs (AMD EPYC).", "Our DFT code, DD-RSH-CAM single point (8 atoms, 75 k-points): 44 s on 16 vCPUs (AMD EPYC).", "Our DFT code, r²SCAN single point, 2 runs (8 atoms): 7 s (75 k-points) and 7 s (200 k-points) on 4 vCPUs.", "Our DFT code, r²SCAN single point with band energies, 3 runs (8 atoms): from 8 s (5×5×5 k-mesh, bands at 3 k-points) to 20 s (5×5×5 k-mesh, bands at 70 k-points) on 4 vCPUs, summing to 36 s.", "Our DFT code, HSE06 single point (8 atoms, 75 k-points): 20 s on 16 vCPUs (AMD EPYC).", "Our DFT code, r²SCAN DFPT Γ-point phonons, permittivity and Born charges with their ground state (8 atoms, 200 k-points, further k-points of its own for the field's response): 6 s on one H100 GPU.", "pydefect, finite-size charge corrections, 28 runs: 1 to 3 s each on 4 vCPUs, summing to 55 s.", "Our DFT code, DD-RSH-CAM single point of the perfect supercell for the step to the valence-band top (48 atoms, 1 k-point): 10 s on 16 vCPUs (Intel Xeon).", "Our DFT code, DD-RSH-CAM single point with band edges for the step to the valence-band top (8 atoms, 100 k-points): 12 s on 16 vCPUs (Intel Xeon).", "Its runs, timed or not, include those on the perfect crystal, and the semilocal search for the defect's structures."]}}